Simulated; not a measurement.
{"formula": "KCaCuCl4", "space_group": "P2_1/m", "property": "Bader charges", "method": {"name": "r²SCAN+rVV10, with Bader's analysis of the density", "program": "our DFT code", "known_error": "In our tests on over 100 crystals, our DFT code's and VASP's mean charges of an element differed by 0.01 e in the median, and by about 0.3 e at most, in perchlorates, where our DFT code's match a calculation with all the electrons."}, "notes": ["A Bader charge is not an oxidation state: in a salt it's usually smaller, and in an alloy it also counts how the atoms share the space.", "Our own script averages the atoms' charges, and gives any maximum of the density on a bond between two like atoms of a non-metal or metalloid to those atoms.", "The remaining notes are on the crystal's structure and ground state.", "r²SCAN binds monovalent Cu in halides too weakly against divalent Cu and the metal, by 0.3 to 0.5 eV for each Cu atom in our tests against measurement. So it makes the real CuCl, CuBr and CuI unstable, and halides with less Cu too stable.", "r²SCAN+rVV10 puts Cu's and Ag's filled d levels too high, so such a compound's gap is typically 1 to 2 eV too narrow, and can close."], "structure": {"cell": {"a": 6.379, "b": 6.727, "c": 8.389, "beta": 108.98}, "sites": [["K", "2e", 0.2306, 0.25, 0.053], ["Ca", "2e", 0.2276, 0.25, 0.5562], ["Cu", "2e", 0.7657, 0.25, 0.6789], ["Cl", "2e", 0.5435, 0.25, 0.4056], ["Cl", "2e", 0.5733, 0.25, 0.861], ["Cl", "4f", 0.0198, 0.5077, 0.7175]], "relaxed_in": "r²SCAN+rVV10", "starting_structure": "a calculated one from the Alexandria database"}, "values": {"mean_charges_e": {"K": 0.87, "Ca": 1.6, "Cu": 0.59, "Cl": -0.77}, "mean_basin_volumes_Å3": {"K": 21.3, "Ca": 13.5, "Cu": 13.6, "Cl": 30.5}}, "ground_state": {"method": "r²SCAN+rVV10", "program": "our DFT code", "energy_above_hull_meV_per_atom": 44, "magnetic_order": "none"}, "run_times": {"this_property": ["Our DFT code, r²SCAN+rVV10 single point with Bader charges (14 atoms, 120 k-points): 38 s on 16 vCPUs (Intel Xeon)."]}}